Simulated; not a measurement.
{"formula": "InF3", "space_group": "Pnma", "property": "band gap", "method": {"name": "HSE06, without phonons or spin–orbit coupling, but for the values that name the coupling", "program": "dft"}, "notes": ["Coordinates of k are in the reciprocal axes of the conventional cell."], "values": {"band_gap_eV": 6.42, "gap_type": "direct", "valence_top_at": "Γ", "conduction_bottom_at": "Γ", "least_direct_gap_eV": 6.42, "band_gap_with_spin_orbit_eV": 6.42}, "measured": ["Measured on InF3 (R-3c): band gap 8.2 eV."], "structure": {"cell": {"a": 5.738, "b": 7.929, "c": 5.443}, "sites": [["In", "4a", 0, 0, 0], ["F", "4c", 0.025, 0.25, 0.1111], ["F", "8d", 0.1962, 0.0551, 0.69]], "relaxed_in": "r²SCAN", "starting_structure": "a calculated one from the Alexandria database"}, "ground_state": {"method": "r²SCAN", "program": "dft", "energy_above_hull_meV_per_atom": 0, "band_gap_eV": 5.14, "magnetic_order": "none"}, "notes_on_the_results": {"notes": ["The valence bands are as high at the zone-boundary point k = (0.5, 0, 0.5), to within 0.01 eV.", "Spin–orbit coupling doesn't change the gap in r²SCAN on this structure, and so is taken not to change HSE06's."], "on_the_method": {"known_error": "In our tests on 19 halides to which it gave over 6 eV, HSE06 was 2 eV narrower than the measured gap on average."}}, "run_times": {"this_property": ["HSE06 single point with band energies (16 atoms, 24 k-points, bands at 6 k-points): 17 s on 16 vCPUs (AMD EPYC).", "r²SCAN+SOC single point with band energies (16 atoms, 36 k-points, with a search for the band edges over many further k-points): 9 s on 16 vCPUs (AMD EPYC).", "Together these used 6.9 vCPU-minutes.", "Of these, the runs added for a study of the band edges with spin–orbit coupling (methods run: r²SCAN+SOC) used 2.4 vCPU-minutes.", "A calculation may also rest on runs that weren't added for it."]}}